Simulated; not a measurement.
{"material": "amorphous SiO₂/largely crystalline HfO₂ with an oxide layer of 75% Th and 25% Al", "family": "dipole layers between amorphous silica and largely crystalline hafnia", "design": {"dopant": "Th", "codopant": "Al", "share": 25}, "added_cations_1e14_per_cm2": {"Al": 1.81, "Th": 5.44}, "method": "Learned potentials made this structure. NEP89 quenched the two films, and PET-MAD relaxed them, and then, with every mass set to 25 u, melted the middle of the stack at 5000 K, held it at 3200 K for 4.5 ps, cooled it to 1400 K in 9 ps and then to 100 K, and relaxed it. r²SCAN at 500 eV (PAW, Γ point, dipole correction) then relaxed it for up to 12 steps, towards 0.12 eV/Å. Atoms tagged 0 stayed where the potentials put them, and those tagged 2 moved as one body. The undoped stacks' and crystalline oxides' values were calculated beforehand in the DFT code, with the same PAW files. A threshold shift is the vacuum step of a blank, which is the same stack with a layer of HfO₂, less this stack's.", "check_against_measurements": "This method missed its check: for six elements, differences between mean shifts were 0.32 V off, where 0.25 was allowed and predicting no change gives 0.44. That supports a large change's direction, and not its size. The other quantities are unchecked. Measured with Al alone, in other stacks: +40 mV for each 10¹⁴/cm² (Suarez-Segovia et al., IEEE Electron Device Letters), and +0.12 V for 0.56 nm of its oxide (Zheng et al., IEEE Transactions on Electron Devices, 2022). No measured shift was compared for Th.", "limits": "There is no silicon channel, gate metal or fixed charge, and the layer was put at the interface by hand. The potentials have no explicit long-range electrostatics. PET-MAD's energies favour large dipoles more than r²SCAN's do, so it probably exaggerates differences between layers. The slab's free faces can set its gap. The melt's height is fixed by an assumed volume for each oxide, which the added thickness mostly repeats.", "note": "This is one small glass. Its step scatters from glass to glass by 0.6 to 1.2 V, depending on the layer, so only the mean of many is a prediction. A state's shares are as the DFT code divides it among the atoms, and another division would give other shares.", "zero_of_the_shifts": "The blank only adds HfO₂ to HfO₂, which should shift nothing, yet its vacuum step lies 0.26 ± 0.05 V from that of the stack with no layer, for an unknown cause. So the zero of these shifts is unsure by about that much, and those from the blank were mostly more negative than the measured ones. This layer's mean shift is negative from the blank and positive from the stack with no layer, so the calculation doesn't show which way it moves a threshold.", "threshold_shift_of_all_cells_V": {"mean": -0.252, "standard_error": 0.064, "cells": 127, "mean_from_the_stack_with_no_layer": 0.019}, "r2SCAN": {"vacuum_step_hafnia_less_silica_eV": -1.031, "slab_gap_eV": 4.456, "highest_filled_state_shares": {"O": 0.95, "Si": 0.0, "Hf": 0.05, "Th": 0.0, "Al": 0.0}, "lowest_empty_state_shares": {"O": 0.4, "Si": 0.0, "Hf": 0.53, "Th": 0.07, "Al": 0.0}, "threshold_shift_V": -0.562, "largest_force_left_eV_per_angstrom": 0.064, "dopants": {"Al": {"effective_coordination_number": 3.88, "oxygen_bond_angstrom": 1.771, "share_of_its_oxygens_on_Si": 0.62, "share_of_its_oxygens_on_Hf": 0.38}, "Th": {"effective_coordination_number": 5.37, "oxygen_bond_angstrom": 2.313, "share_of_its_oxygens_on_Si": 0.28, "share_of_its_oxygens_on_Hf": 0.68}}, "Si_O_Si_bridges": 41, "oxygens_on_one_Si": 14, "O_O_bonds": 0}, "structure_from_the_learned_potentials": {"cell_angstrom": [10.5, 10.5, 29.0], "elements": "O O O Si O Si O Si O O O Si Si O Si O Si O O Si O O O Si Si O O O Si Si O Si O Si O Si O Si O Si O O Si O Si O O O O Si O O O O O O O O O O Si O Si O Si O O O O O Si O O O O O Hf O Hf Hf Hf Hf O O O O Hf O O Hf O O Hf O O Hf O O Hf O O O Hf O O O O Hf O Hf Hf O O O Hf O Hf O Hf O Hf O O Hf O O O O O O O O O O Hf Hf O Hf O Hf O O Hf O O Th O O Al O O Th Th O O Th O Th O O O O O Th Al O O", "tags": "00010110010111000001011011011100011010101001101101001010110000110101000111112111221121212222221222112111212122122211121211122221211211212212211211111111111111111111111", "positions_angstrom": [[5.747, 2.725, 7.441], [1.735, 3.892, 5.472], [0.318, 4.396, 7.619], [6.407, 2.933, 8.905], [6.294, 5.914, 7.301], [4.858, 3.706, 11.493], [1.197, 3.947, 9.929], [0.259, 4.372, 5.992], [9.318, 0.576, 5.211], [7.919, 5.672, 12.428], [5.131, 6.697, 5.205], [9.902, 7.42, 10.56], [0.684, 5.143, 9.016], [3.28, 4.014, 11.56], [8.843, 1.992, 5.871], [10.344, 5.91, 5.588], [7.461, 5.685, 8.403], [9.013, 8.357, 5.851], [1.593, 8.544, 7.575], [7.084, 8.798, 10.563], [6.5, 4.325, 5.25], [5.909, 8.989, 9.414], [9.72, 9.986, 13.349], [5.953, 2.95, 5.852], [1.851, 7.899, 9.033], [5.631, 7.006, 16.056], [3.918, 0.04, 8.438], [10.009, 5.962, 9.823], [6.478, 5.828, 16.785], [4.422, 8.995, 8.76], [9.634, 3.344, 5.381], [9.035, 6.769, 6.053], [1.346, 0.962, 8.243], [1.789, 3.452, 11.348], [1.888, 3.792, 15.592], [6.416, 5.857, 5.672], [0.679, 8.361, 10.076], [2.049, 9.017, 6.092], [7.206, 1.656, 9.463], [10.226, 0.905, 8.274], [7.012, 6.234, 9.845], [4.352, 7.884, 7.544], [3.193, 3.701, 6.2], [1.832, 6.294, 8.835], [6.725, 6.165, 11.465], [0.735, 9.336, 5.235], [3.218, 8.45, 9.742], [5.506, 5.179, 11.758], [9.304, 1.963, 7.44], [8.222, 1.113, 10.596], [8.743, 6.346, 7.625], [9.842, 10.011, 7.547], [1.806, 1.846, 11.278], [4.4, 3.028, 5.287], [8.567, 8.238, 10.118], [3.531, 5.275, 6.681], [5.25, 3.32, 9.951], [0.917, 4.124, 12.556], [7.236, 1.981, 5.536], [2.794, 10.474, 6.2], [9.833, 9.723, 5.947], [7.792, 6.409, 5.097], [8.7, 9.348, 14.364], [8.573, 2.033, 11.863], [3.943, 6.858, 6.308], [9.684, 0.821, 9.831], [7.516, 4.09, 8.72], [10.13, 7.27, 12.142], [2.828, 7.73, 5.494], [3.059, 2.506, 7.323], [2.815, 0.906, 7.552], [7.458, 10.266, 11.138], [1.888, 9.646, 16.541], [7.249, 1.814, 14.881], [9.173, 2.864, 20.307], [8.88, 7.714, 14.585], [0.404, 5.663, 23.472], [3.203, 6.151, 14.062], [0.308, 1.792, 19.603], [1.924, 9.282, 18.516], [2.155, 8.327, 22.368], [7.403, 5.664, 23.472], [0.374, 7.714, 18.022], [6.238, 10.487, 17.052], [7.404, 6.916, 21.889], [6.889, 2.54, 17.928], [9.153, 8.327, 22.371], [6.039, 4.395, 16.244], [7.401, 4.192, 22.085], [5.65, 3.076, 22.374], [0.402, 9.442, 22.085], [9.152, 4.516, 23.9], [7.404, 0.411, 23.478], [7.401, 1.665, 21.897], [5.884, 0.54, 19.911], [0.403, 0.41, 23.479], [5.658, 9.764, 23.9], [2.153, 4.514, 23.902], [1.548, 5.15, 14.214], [0.535, 1.709, 13.711], [7.406, 9.445, 22.081], [5.626, 8.028, 20.22], [7.58, 7.129, 19.684], [3.532, 0.177, 18.851], [5.648, 1.708, 23.851], [5.684, 3.068, 20.241], [2.151, 6.956, 23.84], [0.206, 6.608, 19.757], [5.653, 6.959, 23.842], [3.902, 5.663, 23.47], [8.07, 1.21, 16.723], [3.9, 4.19, 22.082], [9.151, 9.762, 23.903], [9.155, 1.706, 23.851], [5.396, 9.546, 18.75], [8.014, 6.295, 16.726], [6.611, 8.804, 15.99], [2.15, 1.704, 23.853], [9.997, 6.631, 16.478], [5.65, 4.518, 23.896], [3.983, 1.897, 19.778], [0.181, 5.084, 17.369], [6.028, 5.574, 18.432], [2.151, 3.073, 22.377], [0.403, 6.915, 21.887], [3.903, 6.916, 21.887], [2.156, 9.761, 23.898], [1.792, 5.3, 19.513], [9.155, 6.957, 23.844], [8.86, 1.0, 18.614], [2.09, 7.94, 20.138], [0.403, 1.663, 21.895], [2.152, 2.604, 20.278], [3.169, 5.864, 17.292], [9.151, 3.076, 22.376], [1.957, 4.223, 17.632], [3.9, 1.664, 21.895], [5.656, 8.327, 22.368], [8.958, 5.734, 19.499], [3.905, 0.411, 23.478], [3.908, 9.443, 22.084], [9.164, 8.148, 20.27], [7.44, 1.908, 19.783], [0.403, 4.19, 22.085], [9.666, 2.074, 15.903], [1.693, 1.278, 15.631], [2.583, 10.404, 13.629], [6.977, 8.322, 18.105], [9.161, 6.458, 13.352], [3.844, 1.693, 15.457], [9.821, 5.189, 14.414], [9.143, 2.87, 13.873], [3.286, 7.638, 15.679], [1.212, 2.304, 17.843], [5.262, 2.526, 12.517], [5.237, 0.924, 14.1], [3.963, 3.354, 18.277], [1.069, 0.052, 12.189], [6.49, 7.784, 11.704], [1.07, 6.884, 15.269], [3.852, 8.262, 18.108], [7.097, 9.534, 14.091], [4.809, 9.288, 15.238], [3.806, 6.409, 19.47], [5.629, 3.758, 17.836], [0.769, 10.443, 19.515], [8.661, 9.815, 15.963]]}, "structure_after_r2SCAN": {"cell_angstrom": [10.5, 10.5, 29.0], "elements": "O O O Si O Si O Si O O O Si Si O Si O Si O O Si O O O Si Si O O O Si Si O Si O Si O Si O Si O Si O O Si O Si O O O O Si O O O O O O O O O O Si O Si O Si O O O O O Si O O O O O Hf O Hf Hf Hf Hf O O O O Hf O O Hf O O Hf O O Hf O O Hf O O O Hf O O O O Hf O Hf Hf O O O Hf O Hf O Hf O Hf O O Hf O O O O O O O O O O Hf Hf O Hf O Hf O O Hf O O Th O O Al O O Th Th O O Th O Th O O O O O Th Al O O", "tags": "00010110010111000001011011011100011010101001101101001010110000110101000111112111221121212222221222112111212122122211121211122221211211212212211211111111111111111111111", "positions_angstrom": [[5.747, 2.725, 7.441], [1.735, 3.892, 5.472], [0.318, 4.396, 7.619], [6.389, 2.952, 8.903], [6.294, 5.914, 7.301], [4.748, 3.802, 11.429], [1.058, 3.922, 9.906], [0.259, 4.372, 5.992], [9.318, 0.576, 5.211], [7.852, 5.662, 12.362], [5.131, 6.697, 5.205], [9.875, 7.449, 10.524], [0.64, 5.158, 9.01], [3.185, 4.184, 11.399], [8.843, 1.992, 5.871], [10.344, 5.91, 5.588], [7.461, 5.685, 8.403], [9.013, 8.357, 5.851], [1.593, 8.544, 7.575], [7.073, 8.823, 10.532], [6.5, 4.325, 5.25], [5.9, 9.002, 9.392], [9.611, 10.024, 13.208], [5.953, 2.95, 5.852], [1.844, 7.893, 9.034], [5.384, 7.171, 15.913], [3.918, 0.04, 8.438], [9.966, 5.992, 9.794], [6.243, 6.0, 16.624], [4.414, 8.994, 8.752], [9.634, 3.344, 5.381], [9.035, 6.769, 6.053], [1.346, 0.962, 8.243], [1.724, 3.525, 11.316], [1.715, 4.005, 15.466], [6.416, 5.857, 5.672], [0.658, 8.372, 10.044], [2.049, 9.017, 6.092], [7.165, 1.64, 9.403], [10.226, 0.905, 8.274], [6.974, 6.258, 9.816], [4.352, 7.884, 7.544], [3.193, 3.701, 6.2], [1.815, 6.286, 8.848], [6.658, 6.196, 11.422], [0.735, 9.336, 5.235], [3.216, 8.435, 9.729], [5.412, 5.26, 11.728], [9.304, 1.963, 7.44], [8.184, 1.138, 10.549], [8.743, 6.346, 7.625], [9.842, 10.011, 7.547], [1.836, 1.926, 11.275], [4.4, 3.028, 5.287], [8.545, 8.26, 10.068], [3.531, 5.275, 6.681], [5.23, 3.38, 9.921], [0.838, 4.206, 12.502], [7.236, 1.981, 5.536], [2.794, 10.474, 6.2], [9.833, 9.723, 5.947], [7.792, 6.409, 5.097], [8.537, 9.493, 14.22], [8.483, 2.128, 11.76], [3.943, 6.858, 6.308], [9.669, 0.835, 9.823], [7.516, 4.09, 8.72], [10.069, 7.29, 12.106], [2.828, 7.73, 5.494], [3.059, 2.506, 7.323], [2.815, 0.906, 7.552], [7.452, 10.286, 11.096], [1.658, 9.835, 16.398], [7.122, 2.006, 14.739], [8.922, 3.101, 20.112], [8.624, 7.848, 14.439], [0.156, 5.898, 23.276], [2.994, 6.396, 13.894], [0.062, 2.014, 19.432], [1.679, 9.495, 18.363], [1.907, 8.562, 22.171], [7.155, 5.899, 23.276], [0.149, 7.935, 17.86], [6.07, 10.66, 16.812], [7.157, 7.151, 21.692], [6.678, 2.718, 17.728], [8.905, 8.562, 22.174], [5.809, 4.568, 16.089], [7.154, 4.427, 21.888], [5.403, 3.311, 22.178], [0.155, 9.677, 21.888], [8.904, 4.751, 23.703], [7.157, 0.646, 23.282], [7.153, 1.9, 21.7], [5.634, 0.76, 19.7], [0.156, 0.645, 23.282], [5.41, 9.999, 23.703], [1.906, 4.749, 23.705], [1.381, 5.363, 14.091], [0.372, 1.789, 13.589], [7.158, 9.68, 21.884], [5.379, 8.277, 20.016], [7.351, 7.356, 19.51], [3.292, 0.404, 18.656], [5.4, 1.943, 23.654], [5.451, 3.295, 20.032], [1.904, 7.191, 23.643], [-0.027, 6.817, 19.577], [5.405, 7.194, 23.645], [3.654, 5.898, 23.274], [7.894, 1.366, 16.569], [3.652, 4.425, 21.885], [8.903, 9.997, 23.706], [8.907, 1.941, 23.654], [5.157, 9.783, 18.519], [7.77, 6.508, 16.535], [6.478, 8.896, 15.837], [1.903, 1.939, 23.656], [9.79, 6.828, 16.331], [5.403, 4.753, 23.7], [3.733, 2.115, 19.588], [-0.054, 5.299, 17.259], [5.81, 5.76, 18.27], [1.903, 3.308, 22.18], [0.155, 7.15, 21.69], [3.656, 7.151, 21.69], [1.908, 9.996, 23.701], [1.586, 5.53, 19.367], [8.908, 7.192, 23.648], [8.639, 1.183, 18.473], [1.858, 8.163, 19.967], [0.155, 1.898, 21.698], [1.913, 2.836, 20.092], [2.929, 6.104, 17.14], [8.903, 3.31, 22.179], [1.741, 4.456, 17.488], [3.652, 1.9, 21.698], [5.408, 8.562, 22.171], [8.722, 5.962, 19.321], [3.658, 0.646, 23.281], [3.66, 9.678, 21.887], [8.924, 8.379, 20.074], [7.207, 2.114, 19.594], [0.155, 4.425, 21.888], [9.509, 2.218, 15.774], [1.53, 1.486, 15.554], [2.499, 10.548, 13.656], [6.761, 8.531, 17.927], [9.011, 6.565, 13.282], [3.679, 1.893, 15.456], [9.673, 5.337, 14.362], [8.989, 3.028, 13.761], [3.059, 7.907, 15.508], [0.986, 2.534, 17.693], [5.067, 2.626, 12.468], [5.056, 1.049, 14.112], [3.726, 3.582, 18.11], [0.996, 0.159, 12.164], [6.481, 7.817, 11.679], [0.852, 7.11, 15.119], [3.62, 8.497, 17.918], [6.949, 9.738, 13.946], [4.683, 9.421, 15.081], [3.577, 6.645, 19.294], [5.41, 3.935, 17.687], [0.536, 10.67, 19.343], [8.529, 9.953, 15.819]]}, "run_times": ["melt and quench of 2 cells with the learned potential PET-MAD, 64 runs (167 atoms): 3,600 to 5,682 s each on 4 vCPUs (AMD EPYC).", "r²SCAN relaxation, 127 runs (167 atoms): 162 to 1,112 s each on 16 vCPUs (AMD EPYC, Intel Xeon).", "HSE06 single point, 4 runs (167 atoms): 688 to 862 s each on 16 vCPUs (AMD EPYC, Intel Xeon)."]}